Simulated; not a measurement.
{"fragment": "SiH3CH3", "formula": "SiCH6", "covered_by": "iPr-amd*, 2 in the cell, or 1.3 a nm²", "abbreviations": {"iPr-amd": "N,N'-diisopropylacetamidinate, C8H17N2"}, "face": "NiSi(111)", "about": "Part of a network of reactions for the thermal atomic layer deposition of NiSi on itself. The slab was cut from the crystal at rev-vdW-DF2's lattice (a = 5.156, b = 3.364, c = 5.600 Å), and is 8.2 Å thick, with its lowest 57% of atoms held and Ni and Si outermost. In rev-vdW-DF2 it had the lowest surface energy, by only 1 to 3%, of 39 endings of 9 low-index faces that aren't polar, each in its smallest cell, at chemical potentials midway between those of the film's equilibria with its two neighbouring solids. In rev-vdW-DF2's tests of this slab with Cl, CO and an adatom, a finer k-mesh than the energies' moved an energy of adsorption by up to 0.01 eV (0.8%), a wider cell (where the site was the same) by 0.009 eV (0.7%), and more held layers by 0.03 eV (2.3%), where the percentages are of those energies' mean size.", "method": "Plane-wave PAW DFT in our DFT code. rev-vdW-DF2 made the structures and vibrations, from starts that learned potentials proposed, and r²SCAN+rVV10, optB88-vdW and RPBE are single points on those structures. optB88-vdW is close kin to rev-vdW-DF2, so their agreement shows little. RPBE has no dispersion, so it binds large fragments too weakly, to the slab and to each other. A star marks what is adsorbed. Energies are electronic, with no zero-point energy unless they say so. PET-MAD ran with D3 dispersion. The slab is Ni56Si64, with its lowest 68 atoms held, in a cell of 1.54 nm² by 27.5 Å, with a dipole correction. Its k-mesh is 2×2 shifted for structures and 3×3 shifted for energies, which are extrapolated from a Gaussian smearing of 0.2 eV. Each energy had a search for lower electronic states. rev-vdW-DF2's also tested for a magnet, and the other methods have spin only where it found one. In a bond or a structure the slab's atoms are marked (s) and the layer's (l), and z is from the slab's highest atom under the layer alone. Atoms count as bonded within 1.22 times the sum of their covalent radii plus 0.1 Å, and hollows of different stacking aren't told apart. Wavenumbers are with the slab held still, so by the reduced mass the stretch of a bond to one of its atoms is too low, by up to about half where that atom is much the lighter. The layer is held still too, so the stretch of a heavy atom's bond to one of its light atoms can be several times too low. The layer's copies are spectators, and whatever the equation names is added to them. Every structure has that same count, which stay whole on the slab but are arranged anew, and its energy is taken against the layer alone, as its own search arranged it, which needn't be the lowest way. What is added can squeeze the spectators into the rest of a small cell, which can cost more than on a wide face at this coverage. Only a metal atom that is added, bare or in a complex, may bond to spectators, and not if one of its ligands is their like. Any other bond to one counts as another species, and so as another step. Whether such a layer would form, or last at a process's temperature, isn't tested here.", "the_layer_alone_in_rev-vdW-DF2": {"copies_by_their_bonds": {"N to 1 Ni; N to 1 Si": 2}}, "known_errors": ["Against 9 binding energies of H, O and small molecules on Ru, Rh and Ir, derived from measurements, the mean absolute error was 0.33 eV (29% of the mean size) in rev-vdW-DF2, 0.49 (43%) in r²SCAN+rVV10, 0.33 (29%) in optB88-vdW and 0.29 (25%) in RPBE. In rev-vdW-DF2, all of them were too strong. RPBE's error is mostly that of NH₃ and two alkanes, which it binds too weakly or not at all. In rev-vdW-DF2, 7 differences between them of over 0.2 eV (0.61 on average) were 25% off, and 100% had the right sign. So rev-vdW-DF2 missed our pass mark (0.2 eV and 25%, with differences under 50% off and 85% right in sign). Trends between faces are barely tested. No measured case had a halogen, a precursor or a large ligand, or was on Mo or a compound.", "That check is of clean faces. Among spectators only two values were checked, water's binding among O on Ru and CO's barrier to burning among O on Rh (with 0.44 of a layer, against the measured 0.5), and the mean absolute error was 0.18 eV (20% of the mean size) in rev-vdW-DF2, 0.33 (37%) in r²SCAN+rVV10, 0.18 (21%) in optB88-vdW and 0.27 (30%) in RPBE. These are too few for a pass.", "A lower arrangement may exist. A fragment that is no step's reactant has seldom had such a start.", "Of 161 random states and tops on covered faces, a search twice as long from another seed found one lower by over 0.1 eV for 29 (18%), by 1.12 eV at most, and only a higher one for 25. It found one for 1 of the 2 that had none.", "In 14 random cases with no spin in the narrower cells, VASP's r²SCAN+rVV10 gave the saddles' heights over their two ends within 0.008 eV of this program's on average (1.0% of their mean size), and 0.04 eV at worst."], "search": "The learned potential PET-MAD relaxed 56 starts, and then 48 changes to the lowest. The starts brought the free molecule down onto the layer or into a hole in it, or took its poses from the clean face, so a lower form may lie behind a barrier. Another learned potential relaxed the lowest again. DFT relaxed 5 of the proposed structures.", "reaction": "SiH3CH3(g) → SiH3CH3*", "its_energy_eV": {"covered": {"rev-vdW-DF2": -0.44, "r²SCAN+rVV10": -0.44, "optB88-vdW": -0.58, "RPBE": 0.28, "range": "0.86 eV, 198% of their mean size (0.14 eV without RPBE)", "signs": "differ, but only by RPBE's"}, "clean": {"rev-vdW-DF2": -0.38, "r²SCAN+rVV10": -0.42, "optB88-vdW": -0.42, "RPBE": 0.15}}, "rise_from_the_clean_face_eV": {"rev-vdW-DF2": -0.06, "r²SCAN+rVV10": -0.03, "optB88-vdW": -0.16, "RPBE": 0.13, "range": "0.29 eV, of values near zero (0.13 eV without RPBE)", "signs": "differ, but only by RPBE's"}, "entrance": "PET-MAD pressed the molecule through the layer onto the slab and lifted it off in several ways, and DFT relaxed only the highest point of the lowest one or two, with the height of its centre held and springs that keep its bonds from stretching far, which can raise it. A point whose layer then moved by over 0.8 Å is passed over, so the easiest way in may be lower. It lay 6.1 Å from the slab, and at -0.11 eV against the free molecule in rev-vdW-DF2. So no clear barrier over the gas was seen, but the potential may hide one further in. The layer moved by up to 0.3 Å in that relaxation, so a point further in may lie higher.", "in_rev-vdW-DF2": {"bonded": "it lies clear of the slab", "bonded_on_the_clean_face": "no bond to the slab", "bonds_to_the_slab_Å": "none, and the nearest contact is 2.94 Å", "own_bonds_Å": {"C1–H2": 1.1, "C1–H3": 1.1, "C1–H4": 1.1, "C1–Si5": 1.88, "Si5–H6": 1.5, "Si5–H7": 1.5, "Si5–H8": 1.5}, "bader_charge_e": -0.04, "bader_charges_e": {"C1": -0.73, "H2": 0.03, "H3": 0.0, "H4": 0.01, "Si5": 2.66, "H6": -0.66, "H7": -0.67, "H8": -0.67}, "work_function_eV": {"the_layer_alone": 3.34, "with_it": 3.41}, "wavenumbers_cm-1": "44 58 69 87 98 144 224 515 527 687 856 859 903 911 927 1236 1400 1404 2115 2142 2144 2929 3005 3015", "to_the_nearest_spectators_Å": ["H4–H(l) 2.42", "Si5–H(l) 2.86"], "structure_Å": "C1 0.00 0.00 3.45; H2 0.39 -0.41 2.50; H3 0.48 -0.53 4.29; H4 -1.08 -0.20 3.48; Si5 0.33 1.84 3.54; H6 -0.33 2.58 2.42; H7 -0.21 2.40 4.83; H8 1.80 2.13 3.51; H(l) -1.68 -2.52 3.11; H(l) 1.15 4.58 3.77"}, "notes": ["Some of the clean face's values are from a cell of another width."], "doubts": ["Some of these results are doubtful; see the notes after them."], "notes_on_the_results": {"doubts": ["In rev-vdW-DF2 1 of 5 starts of SiH3CH3* didn't stay as they were. The lowest of those became SiH2CH3* + H*, 0.62 eV above the given state, which may be short-lived."]}, "run_times": ["a search for a fragment's layers with the learned potential PET-MAD (228 atoms): 4,192 s on 16 vCPUs (AMD EPYC).", "anneals by molecular dynamics, and relaxations with a learned potential, and not DFT (174 atoms): 88 s on one shared H100.", "relaxations with a learned potential, and not DFT, 2 runs (174 to 182 atoms): 2 to 3 s each on one shared H100.", "rev-vdW-DF2 relaxation of a slab in our DFT code, 9 runs (174 to 182 atoms): 309 to 663 s each on 16 vCPUs (AMD EPYC, Intel Xeon).", "rev-vdW-DF2 single point on a slab in our DFT code, with a search for lower electronic states, 6 runs (174 to 182 atoms): 58 to 1,393 s each on 16 vCPUs (AMD EPYC, Intel Xeon).", "a search for a fragment's poses with the learned potential PET-MAD (128 atoms): 429 s on 16 vCPUs (Intel Xeon).", "a search for a fragment's poses among spectators with the learned potential PET-MAD (182 atoms): 2,959 s on 16 vCPUs (Intel Xeon).", "r²SCAN+rVV10 single point on a slab in our DFT code, with a search for lower electronic states, 4 runs (174 to 182 atoms): 287 to 544 s each on 16 vCPUs (AMD EPYC).", "optB88-vdW single point on a slab in our DFT code, with a search for lower electronic states, 4 runs (174 to 182 atoms): 100 to 210 s each on 16 vCPUs (AMD EPYC, Intel Xeon).", "RPBE single point on a slab in our DFT code, with a search for lower electronic states, 4 runs (174 to 182 atoms): 79 to 150 s each on 16 vCPUs (AMD EPYC, Intel Xeon).", "rev-vdW-DF2 force constants of an adsorbate by finite differences in our DFT code, 2 runs (182 atoms): 565 to 691 s each on 16 vCPUs (AMD EPYC).", "rev-vdW-DF2 relaxation with a molecule's height held in our DFT code, with the learned potential PET-MAD choosing the steps, 2 runs (182 atoms): 187 to 377 s each on 16 vCPUs (AMD EPYC, Intel Xeon)."]}